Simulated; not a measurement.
{"formula": "Cu2BeSiSe4", "space_group": "I-42m", "property": "large polarons", "method": {"name": "r²SCAN, by Fröhlich's model and Feynman's solution of it, from the band masses, the Born charges and the vibrations at Γ", "program": "dft", "known_error": "In our tests on six simple semiconductors and halides, the electrons' coupling lay within 20% of the value that follows from measurements in five (listed by Devreese, arXiv:cond-mat/0004497) and was half of it in CuCl (whose measured phonon we took from memory), and holes, edges of d or f bands and compounds of Pb, Bi or Po weren't tested."}, "notes": ["Spin–orbit coupling is left out. Where an edge is made of the levels of Se, other than s levels, it can change that carrier's mass severalfold, and the other values change with the mass.", "Masses are in electron masses, at the polar phonons' energy from each band edge, and α is the Fröhlich coupling. The model leaves out short-range forces, which can trap a carrier whatever its α.", "Here k is in the reciprocal vectors of the cell that is given.", "The remaining notes are on the crystal's structure and ground state.", "Another structure of this formula, one from our own calculations in space group I-4, lies 34 meV per atom below the crystal.", "r²SCAN puts Cu's and Ag's filled d levels too high, so such a compound's gap is typically 0.6 to 1.1 eV too narrow, and can close."], "caution": "Some of these results are doubtful; see the notes after them.", "values": {"electron_frohlich_coupling": null, "electron_polaron_binding_meV": null, "electron_polaron_mass_m_e": null, "hole_frohlich_coupling": 0.336, "hole_polaron_binding_meV": 16, "hole_polaron_mass_m_e": 0.64, "mean_longitudinal_polar_phonon_meV": 48}, "structure": {"cell": {"a": 5.312, "c": 11.176}, "sites": [["Cu", "4d", 0, 0.5, 0.25], ["Be", "2a", 0, 0, 0], ["Si", "2b", 0, 0, 0.5], ["Se", "8i", 0.247, 0.247, 0.1187]], "relaxed_in": "r²SCAN", "starting_structure": "a calculated one, made by putting other elements into a structure from the Materials Project or the Crystallography Open Database and relaxing it with the learned potential PET-OMat"}, "ground_state": {"method": "r²SCAN", "program": "dft", "energy_above_hull_meV_per_atom": 37, "magnetic_order": "none"}, "notes_on_the_results": {"notes": ["ε∞ is 7.90 and ε₀ is 9.85, and 1/ε∞ − 1/ε₀, as a mean over directions, is 0.0251. The longitudinal polar modes that screen most lie between 45 and 64 meV.", "Electrons, at the zone-boundary point k = (0.5, 0.5, 0): the conductivity mass is 0.37, and α uses ⟨√m⟩² = 0.38. Summed over the polar modes, α is 0.26, and with a mean phonon of 48 meV the length √(ħ/2mω) is 14.5 Å. The polaron is bound by 12.4 meV, and its mass is 0.39. None of these numbers for the electrons counts as a value, since in r²SCAN another valley at Γ, or a flat stretch of the band, lies within 0.05 eV of their edge, and the model leaves that out.", "Holes, at Γ: the conductivity mass is 0.60, and α uses ⟨√m⟩² = 0.61, over 2 bands. Summed over the polar modes, α is 0.34, and with a mean phonon of 48 meV the length √(ħ/2mω) is 11.4 Å. The polaron is bound by 16.2 meV, and its mass is 0.64. By direction and band, the masses run from about 0.17 to 4.1 or more, so one mass stands for them only roughly.", "With so narrow a calculated gap, ε∞ and a light band's mass can be far off, and the polarons' values with them."]}, "run_times": {"this_property": ["r²SCAN DFPT Γ-point phonons, permittivity and Born charges with their ground state (8 atoms, 147 k-points, 9×9×9 k-mesh for the density and further k-points of its own for the field's response): 55 s on 16 vCPUs (AMD EPYC).", "r²SCAN single point with band energies, 4 runs (8 atoms, 75 k-points): from 8 s (bands at 3 k-points) to 15 s (bands at 49 k-points) on 4 vCPUs (AMD EPYC), summing to 45 s.", "Together these used 18 vCPU-minutes."]}}